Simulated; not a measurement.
{"formula": "TiS3", "space_group": "P2_1/m", "property": "electronic permittivity and Born charges", "method": {"name": "HSE06 perturbation theory, with the ions held, on the structure from r²SCAN+rVV10", "program": "dft", "known_error": "In our tests of HSE06 on 19 crystals without moments, the electronic permittivity was typically 2% from the measured one, and at worst 35% too low."}, "notes": ["The structure's stability wasn't tested in HSE06."], "caution": "Some of these results are doubtful; see the notes after them.", "values": {"electronic_permittivity": null, "refractive_index": null, "principal_refractive_indices": null, "birefringence": null, "reflectance_below_the_gap": null, "electronic_polarisability_Å3_per_formula_unit": null, "electronic_permittivity_tensor": null, "born_charges_e": null}, "structure": {"cell": {"a": 4.996, "b": 3.402, "c": 8.818, "beta": 97.44}, "sites": [["Ti", "2e", 0.2155, 0.25, 0.3476], ["S", "2e", 0.0293, 0.25, 0.822], ["S", "2e", 0.6227, 0.25, 0.8254], ["S", "2e", 0.7381, 0.25, 0.4498]], "relaxed_in": "r²SCAN+rVV10", "starting_structure": "a measured one from the Crystallography Open Database"}, "ground_state": {"method": "r²SCAN+rVV10", "program": "dft", "energy_above_hull_meV_per_atom": 0, "magnetic_order": "none"}, "notes_on_the_results": {"notes": ["The numbers that follow are only as calculated, and are too unsure to count as results. The response to a field didn't converge with the k-points of our usual mesh, and no finer one was run.", "Electronic permittivity ε∞, with the ions held: 10.70 along b, and from 5.88 to 8.88 in the plane of a and c, with a mean of 8.49. Well below the gap and above the vibrations, the mean gives a refractive index of 2.913, and the birefringence is 0.845. Light that passes straight through the layers has indices of 2.979 and 3.271, which differ by 0.292.", "Born charges in e, as means over directions: Ti +3.19 (principal values +1.60, +2.43 and +5.55), S1 −0.74 (principal values −1.56, −0.81 and +0.16), S2 −0.70 (principal values −1.61, −0.74 and +0.25), S3 −1.75 (principal values −2.38, −2.00 and −0.88).", "Where the gap without exact exchange is narrow or closed, as it is here, HSE06's electronic permittivity can be far off.", "The remaining notes are on the crystal's structure and ground state.", "Learned potentials relaxed some other structures of this formula and put them higher, and DFT didn't calculate them, so one may still be lower.", "In r²SCAN+rVV10, a gap as narrow as this crystal's is often half the real one, or less."]}, "run_times": {"this_property": ["HSE06 single point (8 atoms, 60 k-points): 27 s on 16 vCPUs (AMD EPYC).", "HSE06 DFPT permittivity and Born charges with their ground state (8 atoms, 60 k-points): 13 min on 16 vCPUs (AMD EPYC).", "Together these used 3.6 vCPU-hours."]}}